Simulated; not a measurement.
{"subject": "Diffusion of one Ru adatom on bare TiN(100)", "series": ["Adatoms on bare TiN(100), in which the adatom changes", "Ru adatoms on bare faces of compounds and semiconductors, in which the substrate changes"], "substrate": "The cell has Ti₃₆N₃₆ and one adatom, in 8.96 × 8.96 Å at 90°, and is 21.9 Å high. The slab was cut from the bulk crystal, with 4 atomic layers. The lowest 2 are held at the bulk's places. Its lattice constants are r²SCAN+rVV10's. The clean slab was relaxed in each semilocal method, also from one random shake, which found nothing lower by over 0.02 eV.", "method": {"r²SCAN+rVV10": "Plane-wave PAW in the DFT code, with a cutoff of 510 eV (the middle of a smooth one), 4 × 4 k-points shifted off Γ, Gaussian smearing of 0.15 eV extrapolated to zero, and a dipole correction. Spin is collinear, with a free moment. Each site and saddle is converged to 0.03 eV/Å on DFT's own forces, and each saddle's DFT curvature along its path is negative or nearly zero, unless a doubt says otherwise. Forces had an SCF tolerance of 1e-6 eV an atom, which is looser than the default. Each energy had the default, and the program's search for lower electronic states.", "rev-vdW-DF2": "Converged in the same way in the same cell, with a cutoff of 510 eV. Its points began at r²SCAN+rVV10's, and it had no search of its own for other sites or paths.", "RPBE": "Converged in the same way in the same cell, with a cutoff of 510 eV. Its points began at r²SCAN+rVV10's, and it had no search of its own for other sites or paths.", "search": "The learned potential PET-MAD-S v1.6.0, corrected to this case's 10 r²SCAN+rVV10 points, proposed the structures. From 6 unlike places it found 1 site and traced 2 paths between sites. Exchange with the surface's atoms isn't covered. Every energy here is DFT's, but which sites a saddle joins, and the stability of each point in other directions, rest on that corrected potential.", "left_out": "The energies have no zero-point or thermal part, and no spin–orbit coupling. The cell is neutral, and the surface has no defects but those named."}, "known_errors": ["Against 87 measured barriers on flat faces, mostly of metals, r²SCAN+rVV10's median error is 26% (0.08 eV), more often too high than too low, which misses our mark of 20%. Between cases that share an adatom or a substrate and differ by over 0.1 eV, it has the right order in 169 of 186 pairs, with a mean error of 47% of the mean difference. The measurements have errors too, and those of different laboratories sometimes differ severalfold. Only 9 of them aren't on metals (Ge(001), Si(001), TiO2(110), graphene), and there the median error is 31% (0.09 eV), or 26% in PBEsol.", "Against 26 measured adsorption energies of metal atoms, nearly all on metals, r²SCAN+rVV10's median error is 26% (0.53 eV; always guessing the measured median gives 15%), and it binds too strongly in 21. That misses our mark of 10%.", "A harder search from other starts, begun on another potential, was made for 19 random cases of this sort (4 slower ones, on the less symmetric faces above all, had not ended, and may do worse). It changed 1 of 18 barriers by over 0.03 eV (+0.12 eV), and 3 more had a value in only one of the searches. Rearranged structures are only met by chance, and it met one over 0.1 eV below the usual search's lowest in 4 of those cases. In one its lowest site was 0.1 eV (3%) lower.", "Thicker or wider slabs of this sort weren't tried with an adatom."], "meanings": "An adsorption energy is from the clean slab and the free atom, and is negative where the atom binds. A barrier for hopping is the highest saddle on the lowest route that was found from the adatom's lowest site to a copy of it, less that site's energy. A structure counts as rearranged, and not as a site, if an atom of the slab has left its place, or if the adatom lies over 2 Å below where it would touch the slab from above (by covalent radii).", "doubts": ["Some of these results are doubtful; see the notes after them."], "energies_eV": {"barrier for hopping, in the easiest direction": {"r²SCAN+rVV10": 0.377, "rev-vdW-DF2": 0.317, "RPBE": 0.391}, "adsorption energy": {"r²SCAN+rVV10": -3.645, "rev-vdW-DF2": -4.226, "RPBE": -3.147}}, "agreement_between_methods": ["The barrier for hopping spans 0.074 eV among these 3 methods, or 20% of their mean size.", "The adsorption energy spans 1.079 eV among these 3 methods, or 29% of their mean size.", "They agree on the sign of each energy that more than one of them gives."], "rates_per_second": {"about": "At 25, 100, 250 and 400 °C, for crossing one copy of that saddle from the site that its barrier counts from, by transition-state theory with no tunnelling or recrossing. Every method takes r²SCAN+rVV10's prefactors, which treat the adatom alone, on a held slab, as a quantum harmonic oscillator. The prefactors haven't been checked against measurements, and an error of 0.1 eV in a barrier changes a rate 49-fold at 25 °C and 5.6-fold at 400 °C.", "hopping, in the easiest direction": {"prefactor": "1.8e12, 1.8e12, 1.7e12, 1.7e12 (from vibrations of 1.7, 2.5 and 7.9 THz at the site, and 3.4 and 5.8 THz across the saddle)", "r²SCAN+rVV10": "7.5e5, 1.4e7, 4.1e8, 2.6e9", "rev-vdW-DF2": "7.8e6, 9.2e7, 1.5e9, 7.4e9", "RPBE": "4.4e5, 9.2e6, 3.0e8, 2.1e9", "fastest_over_slowest": "18, 10, 5.2, 3.6"}}, "routes_in_r²SCAN+rVV10": {"barrier for hopping, in the easiest direction": "Routes of this height span the whole plane. On the corrected potential one of them has 2 moves, of 0.7 and 2.3 Å, and advances by (0.0, 3.0) Å."}, "sites_and_saddles_in_r²SCAN+rVV10": {"lowest site": {"nearest_neighbours_A": "1 N at 1.92, 1 Ti at 2.34, 2 Ti at 2.79", "height_over_the_clean_slab's_outermost_atom_A": 1.67, "most_displaced_atom_of_the_slab": "Ti, by 0.19 Å", "adatom's_Bader_charge_e": -0.47, "adatom's_Hirshfeld_moment_muB": 0.0, "change_in_the_work_function_eV": 0.18, "atoms_around_the_adatom_A": "Ru 0.00 0.00 0.00; N 0.36 -0.36 -1.85; Ti -1.18 1.18 -1.63; Ti -1.18 -1.83 -1.74; Ti 1.83 1.19 -1.74; Ti 1.85 -1.85 -1.81; N -2.71 -0.31 -1.72; N 0.32 2.72 -1.72; N 0.32 -3.31 -1.68; N 3.31 -0.32 -1.68; Ti 0.31 -0.31 -3.83; N -2.67 2.67 -1.67; N -1.18 1.18 -3.80"}, "saddle of the hop": {"energy_over_the_lowest_site_eV": 0.377, "nearest_neighbours_A": "2 N at 2.19, 2 Ti at 2.30", "height_over_the_clean_slab's_outermost_atom_A": 1.57, "most_displaced_atom_of_the_slab": "Ti, by 0.13 Å", "adatom's_Bader_charge_e": -0.15, "adatom's_Hirshfeld_moment_muB": 0.52, "cell's_moment_muB": 0.5, "change_in_the_work_function_eV": 0.16, "adatom's_rough_share_of_the_motion_along_the_path": 0.97, "atoms_around_the_adatom_A": "Ru 0.00 0.00 0.00; N -1.54 0.00 -1.55; N 1.54 0.00 -1.55; Ti 0.00 -1.60 -1.66; Ti 0.00 1.60 -1.66; N -1.50 -3.00 -1.60; N -1.50 3.00 -1.60; N 1.50 -3.00 -1.60; N 1.50 3.00 -1.60; Ti -3.01 -1.49 -1.72; Ti -3.01 1.49 -1.72; Ti 3.01 -1.49 -1.72; Ti 3.01 1.49 -1.72; Ti -1.48 0.00 -3.71; Ti 1.49 0.00 -3.71; N 0.00 -1.50 -3.72; N 0.00 1.50 -3.72"}}, "clean_surface": {"work_function_eV": {"r²SCAN+rVV10": 2.79, "rev-vdW-DF2": 3.18, "RPBE": 2.71}, "top_layer's_d_band_centre_from_the_Fermi_level_eV": {"r²SCAN+rVV10": {"Ti": 0.83}}}, "free_atom": {"moment_muB": {"r²SCAN+rVV10": 4.0, "rev-vdW-DF2": 4.0, "RPBE": 4.0}}, "notes_on_the_results": {"doubts": ["For the clean slab, the program warned in r²SCAN+rVV10 that it couldn't rule out a lower magnetic state.", "For the lowest site and saddle of the hop, the program warned in RPBE that some electron density remains in the middle of the vacuum."]}, "run_times": ["r²SCAN+rVV10 relaxation of a clean slab (72 atoms): 568 s on 16 vCPUs (AMD EPYC).", "search for sites and paths on the learned potential PET-MAD-S v1.6.0 (73 atoms): 140 s on 8 vCPUs (AMD EPYC).", "r²SCAN+rVV10 single points that steer the search in the DFT code, 2 runs (73 atoms): 96 to 200 s each on 16 vCPUs (AMD EPYC).", "search for sites and paths on the learned potential PET-MAD-S v1.6.0, corrected to the DFT points so far, 4 runs (73 atoms): 64 to 218 s each on 8 vCPUs (AMD EPYC, Intel Xeon).", "r²SCAN+rVV10 points that settle a minimum, and its search for lower states, in the DFT code (73 atoms): 677 s on 16 vCPUs (AMD EPYC).", "r²SCAN+rVV10 points that settle a saddle, and its search for lower states, in the DFT code (73 atoms): 753 s on 16 vCPUs (AMD EPYC).", "r²SCAN+rVV10 single point of a clean slab, with the search for lower states, in the DFT code (72 atoms): 603 s on 16 vCPUs (AMD EPYC).", "r²SCAN+rVV10 states of a free atom in the DFT code (1 atoms): 43 s on 8 vCPUs (AMD EPYC).", "r²SCAN+rVV10 single points for the adatom's vibrations in the DFT code, 2 runs (73 atoms): 177 to 499 s each on 16 vCPUs (AMD EPYC).", "rev-vdW-DF2 relaxation of a clean slab, 2 runs (72 atoms): 22 to 269 s each on 16 vCPUs (AMD EPYC).", "rev-vdW-DF2 single point of a clean slab, with the search for lower states, in the DFT code (72 atoms): 230 s on 16 vCPUs (AMD EPYC).", "rev-vdW-DF2 states of a free atom in the DFT code (1 atoms): 30 s on 8 vCPUs (AMD EPYC).", "rev-vdW-DF2 points that settle a minimum, and its search for lower states, in the DFT code (73 atoms): 419 s on 16 vCPUs (AMD EPYC).", "rev-vdW-DF2 points that settle a saddle, and its search for lower states, in the DFT code (73 atoms): 626 s on 16 vCPUs (AMD EPYC).", "RPBE relaxation of a clean slab, 2 runs (72 atoms): 26 to 219 s each on 16 vCPUs (AMD EPYC).", "RPBE single point of a clean slab, with the search for lower states, in the DFT code (72 atoms): 207 s on 16 vCPUs (AMD EPYC).", "RPBE states of a free atom in the DFT code (1 atoms): 18 s on 8 vCPUs (AMD EPYC).", "RPBE points that settle a minimum, and its search for lower states, in the DFT code (73 atoms): 384 s on 16 vCPUs (AMD EPYC).", "RPBE points that settle a saddle, and its search for lower states, in the DFT code (73 atoms): 639 s on 16 vCPUs (AMD EPYC)."]}